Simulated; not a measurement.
{"formula": "AgGaS2", "space_group": "I-42d", "property": "electronic permittivity and Born charges", "method": {"name": "HSE06 perturbation theory, with the ions held, on the structure from r²SCAN", "program": "dft", "known_error": "In our tests of HSE06 on 19 crystals without moments, the electronic permittivity was typically 2% from the measured one, and at worst 35% too low."}, "notes": ["The indices and the reflectance, at normal incidence, hold well below the gap and above the vibrations, and the polarisability is by Clausius and Mossotti's relation. A single permittivity is a mean over directions, and the single index and the reflectance follow from the mean electronic permittivity. The principal indices are listed lowest first, and the birefringence is their spread.", "Tensors have x along a and y in the plane of a and b, and a Born tensor is that of the atom at its site's listed position, with a row for each direction of the field.", "The structure's stability wasn't tested in HSE06.", "The remaining notes are on the crystal's structure and ground state.", "r²SCAN puts Cu's and Ag's filled d levels too high, so such a compound's gap is typically 0.6 to 1.1 eV too narrow, and can close."], "structure": {"cell": {"a": 5.756, "c": 10.392}, "sites": [["Ag", "4a", 0, 0, 0], ["Ga", "4b", 0, 0, 0.5], ["S", "8d", 0.2893, 0.25, 0.125]], "relaxed_in": "r²SCAN", "starting_structure": "a calculated one from the Materials Project"}, "values": {"electronic_permittivity": 5.73, "refractive_index": 2.39, "principal_refractive_indices": [2.358, 2.412, 2.412], "birefringence": 0.054, "reflectance_below_the_gap": 0.169, "electronic_polarisability_Å3_per_formula_unit": 12.6, "electronic_permittivity_tensor": [[5.82, 0, 0], [0, 5.82, 0], [0, 0, 5.56]], "born_charges_e": [{"site": "Ag", "mean": 1.08, "tensor": [[1.17, -0.04, 0], [0.04, 1.17, 0], [0, 0, 0.9]]}, {"site": "Ga", "mean": 2.78, "tensor": [[2.74, -0.23, 0], [0.23, 2.74, 0], [0, 0, 2.88]]}, {"site": "S", "mean": -1.93, "tensor": [[-1.74, 0, 0], [0, -2.17, 0.74], [0, 0.64, -1.89]]}]}, "measured": ["The measured electronic permittivity is 5.7, a mean over directions (quoted by Ghosh et al., arXiv:2401.16805, 2024).", "The measured refractive index is 2.295, for light of 10.5 μm polarised along c, by refraction in a prism (quoted by Durvasula and Murarka, GACIAC HB-84-01, 1984).", "The measured refractive index is 2.349, for light of 10.5 μm polarised in the basal plane, by refraction in a prism (quoted by Durvasula and Murarka, GACIAC HB-84-01, 1984).", "An index that is measured with visible or near-infrared light lies above its long-wavelength limit, and the more so the nearer the light is to the gap.", "Measured: electronic permittivity 5.7 (optical reflectivity).", "Measured: electronic permittivity 5.7 (chalcopyrite).", "Measured: refractive index 2.4 (chalcopyrite).", "Measured: refractive index 2.32 (chalcopyrite).", "Measured: refractive index 2.4 (chalcopyrite, mid-infrared).", "Measured: size of the birefringence 0.054 (ne < no).", "Measured: size of the birefringence 0.053 (single crystal, negative (ne < no))."], "ground_state": {"method": "r²SCAN", "program": "dft", "energy_above_hull_meV_per_atom": 0, "magnetic_order": "none"}, "notes_on_the_results": {"notes": ["The remaining notes are on the crystal's structure and ground state.", "The crystal's relaxation began in space group Cc with 8 atoms in the primitive cell, and ended within 0.03 Å of the higher symmetry of space group I-42d."]}, "run_times": {"this_property": ["HSE06 single point (8 atoms, 3×3×3 k-mesh): 14 s on 16 vCPUs (AMD EPYC).", "HSE06 DFPT permittivity and Born charges with their ground state (8 atoms, 3×3×3 k-mesh, 4×4×4 k-mesh for the field's response in a reduced basis, 2×2×2 k-mesh for the exact exchange in that response): 9.7 min on 32 vCPUs (Intel Xeon).", "Together these used 5.2 vCPU-hours."]}}